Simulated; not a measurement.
{"formula": "Na6P4O10·4H2O", "space_group": "P-1", "property": "infrared spectrum", "method": {"name": "r²SCAN, from the harmonic vibrations at Γ and the Born charges", "program": "dft", "known_error": "In our tests of r²SCAN on 200 measured infrared and Raman lines of 41 crystals, half of the frequencies were within 1.6% and nine in ten within 7%, soft ones worst, but no intensity was compared with a measurement."}, "notes": ["By symmetry, the optical modes are 48Ag, seen in Raman spectra alone; and 45Au, seen in infrared spectra alone.", "Only a few kinds of bond are examined in naming a mode's motion, so it may also stretch others.", "The lines are at their harmonic, transverse frequencies. Stability away from Γ wasn't calculated. Intensities are areas, averaged over directions and for a mole of the formula as it's written. A relative one has the largest as 100, and is null where symmetry forbids the line. Only the main shares of the kinetic energy are given.", "Harmonic stretches of bonds to H lie several per cent above the real ones.", "The remaining notes are on the crystal's structure and ground state.", "The gap in r²SCAN is typically 20 to 30% too narrow, by our tests."], "structure": {"cell": {"a": 5.982, "b": 6.149, "c": 11.376, "alpha": 99.1, "beta": 95.97, "gamma": 117.62}, "sites": [["Na", "2i", 0.0766, 0.1739, 0.3802], ["Na", "2i", 0.2727, 0.3062, 0.081], ["Na", "2i", 0.3323, 0.491, 0.6451], ["H", "2i", 0.0921, 0.3694, 0.8535], ["H", "2i", 0.2236, 0.8042, 0.0137], ["H", "2i", 0.2399, 0.8924, 0.8893], ["H", "2i", 0.2533, 0.2314, 0.8254], ["P", "2i", 0.3423, 0.8342, 0.4293], ["P", "2i", 0.4067, 0.9249, 0.2513], ["O", "2i", 0.084, 0.8172, 0.443], ["O", "2i", 0.1822, 0.9039, 0.9661], ["O", "2i", 0.2345, 0.679, 0.1558], ["O", "2i", 0.2687, 0.3961, 0.8581], ["O", "2i", 0.3054, 0.9748, 0.7468], ["O", "2i", 0.3289, 0.1279, 0.2479], ["O", "2i", 0.3707, 0.6054, 0.4428]], "relaxed_in": "r²SCAN", "starting_structure": "a calculated one from the Materials Project"}, "values": {"infrared_active_lines": 45, "strongest_line_cm-1": 3584, "its_intensity_km_per_mol": 3836, "total_intensity_km_per_mol": 20766, "highest_polar_longitudinal_frequency_cm-1": 3615, "lines": [{"frequency_cm-1": 75, "symmetry": "Ag", "relative_intensity": null, "raman_active": true, "kinetic_energy": "O 56%, Na 25%, P 18%"}, {"frequency_cm-1": 76, "symmetry": "Au", "relative_intensity": 0, "raman_active": false, "kinetic_energy": "O 51%, Na 39%"}, {"frequency_cm-1": 84, "symmetry": "Ag", "relative_intensity": null, "raman_active": true, "kinetic_energy": "O 65%, Na 21%"}, {"frequency_cm-1": 95, "symmetry": "Au", "relative_intensity": 2, "raman_active": false, "kinetic_energy": "O 63%, Na 30%"}, {"frequency_cm-1": 96, "symmetry": "Ag", "relative_intensity": null, "raman_active": true, "kinetic_energy": "Na 50%, O 37%"}, {"frequency_cm-1": 103, "symmetry": "Au", "relative_intensity": 0, "raman_active": false, "kinetic_energy": "O 51%, Na 38%"}, {"frequency_cm-1": 122, "symmetry": "Ag", "relative_intensity": null, "raman_active": true, "kinetic_energy": "O 54%, Na 40%"}, {"frequency_cm-1": 124, "symmetry": "Ag", "relative_intensity": null, "raman_active": true, "kinetic_energy": "Na 51%, O 43%"}, {"frequency_cm-1": 127, "symmetry": "Au", "relative_intensity": 2, "raman_active": false, "kinetic_energy": "O 54%, Na 39%"}, {"frequency_cm-1": 131, "symmetry": "Au", "relative_intensity": 3, "raman_active": false, "kinetic_energy": "Na 53%, O 36%"}, {"frequency_cm-1": 136, "symmetry": "Ag", "relative_intensity": null, "raman_active": true, "kinetic_energy": "Na 64%, O 34%"}, {"frequency_cm-1": 140, "symmetry": "Au", "relative_intensity": 2, "raman_active": false, "kinetic_energy": "O 67%, Na 25%"}, {"frequency_cm-1": 143, "symmetry": "Ag", "relative_intensity": null, "raman_active": true, "kinetic_energy": "O 51%, Na 41%"}, {"frequency_cm-1": 150, "symmetry": "Au", "relative_intensity": 0, "raman_active": false, "kinetic_energy": "Na 82%, O 16%"}, {"frequency_cm-1": 152, "symmetry": "Ag", "relative_intensity": null, "raman_active": true, "kinetic_energy": "O 63%, Na 31%"}, {"frequency_cm-1": 162, "symmetry": "Au", "relative_intensity": 0, "raman_active": false, "kinetic_energy": "Na 47%, O 42%"}, {"frequency_cm-1": 163, "symmetry": "Ag", "relative_intensity": null, "raman_active": true, "kinetic_energy": "O 60%, Na 25%"}, {"frequency_cm-1": 166, "symmetry": "Ag", "relative_intensity": null, "raman_active": true, "kinetic_energy": "O 54%, Na 34%"}, {"frequency_cm-1": 172, "symmetry": "Au", "relative_intensity": 4, "raman_active": false, "kinetic_energy": "O 54%, Na 38%"}, {"frequency_cm-1": 176, "symmetry": "Ag", "relative_intensity": null, "raman_active": true, "kinetic_energy": "Na 65%, O 25%"}, {"frequency_cm-1": 181, "symmetry": "Ag", "relative_intensity": null, "raman_active": true, "kinetic_energy": "Na 51%, O 40%"}, {"frequency_cm-1": 182, "symmetry": "Ag", "relative_intensity": null, "raman_active": true, "kinetic_energy": "O 51%, Na 45%"}, {"frequency_cm-1": 186, "symmetry": "Au", "relative_intensity": 0, "raman_active": false, "kinetic_energy": "O 71%, Na 19%", "motion": "shifts H₂O groups"}, {"frequency_cm-1": 195, "symmetry": "Au", "relative_intensity": 1, "raman_active": false, "kinetic_energy": "O 70%"}, {"frequency_cm-1": 201, "symmetry": "Ag", "relative_intensity": null, "raman_active": true, "kinetic_energy": "Na 53%, O 45%"}, {"frequency_cm-1": 202, "symmetry": "Au", "relative_intensity": 0, "raman_active": false, "kinetic_energy": "O 46%, Na 45%"}, {"frequency_cm-1": 205, "symmetry": "Au", "relative_intensity": 3, "raman_active": false, "kinetic_energy": "O 54%, Na 30%, P 15%"}, {"frequency_cm-1": 206, "symmetry": "Ag", "relative_intensity": null, "raman_active": true, "kinetic_energy": "O 55%, Na 28%"}, {"frequency_cm-1": 213, "symmetry": "Ag", "relative_intensity": null, "raman_active": true, "kinetic_energy": "O 58%, Na 38%"}, {"frequency_cm-1": 217, "symmetry": "Au", "relative_intensity": 2, "raman_active": false, "kinetic_energy": "O 66%, Na 26%"}, {"frequency_cm-1": 229, "symmetry": "Au", "relative_intensity": 4, "raman_active": false, "kinetic_energy": "Na 48%, O 44%"}, {"frequency_cm-1": 233, "symmetry": "Ag", "relative_intensity": null, "raman_active": true, "kinetic_energy": "O 47%, Na 42%"}, {"frequency_cm-1": 237, "symmetry": "Ag", "relative_intensity": null, "raman_active": true, "kinetic_energy": "O 70%, Na 22%"}, {"frequency_cm-1": 238, "symmetry": "Au", "relative_intensity": 3, "raman_active": false, "kinetic_energy": "O 66%, Na 23%"}, {"frequency_cm-1": 244, "symmetry": "Au", "relative_intensity": 4, "raman_active": false, "kinetic_energy": "O 50%, Na 42%"}, {"frequency_cm-1": 246, "symmetry": "Ag", "relative_intensity": null, "raman_active": true, "kinetic_energy": "O 68%, Na 16%"}, {"frequency_cm-1": 260, "symmetry": "Au", "relative_intensity": 7, "raman_active": false, "kinetic_energy": "Na 46%, O 44%"}, {"frequency_cm-1": 260, "symmetry": "Ag", "relative_intensity": null, "raman_active": true, "kinetic_energy": "O 57%, Na 24%, P 17%"}, {"frequency_cm-1": 266, "symmetry": "Au", "relative_intensity": 1, "raman_active": false, "kinetic_energy": "O 59%, Na 33%"}, {"frequency_cm-1": 269, "symmetry": "Ag", "relative_intensity": null, "raman_active": true, "kinetic_energy": "O 58%, Na 38%"}, {"frequency_cm-1": 276, "symmetry": "Au", "relative_intensity": 2, "raman_active": false, "kinetic_energy": "O 65%, Na 27%"}, {"frequency_cm-1": 277, "symmetry": "Ag", "relative_intensity": null, "raman_active": true, "kinetic_energy": "O 65%, Na 29%"}, {"frequency_cm-1": 281, "symmetry": "Au", "relative_intensity": 2, "raman_active": false, "kinetic_energy": "Na 55%, O 39%"}, {"frequency_cm-1": 293, "symmetry": "Ag", "relative_intensity": null, "raman_active": true, "kinetic_energy": "O 68%, Na 24%"}, {"frequency_cm-1": 304, "symmetry": "Ag", "relative_intensity": null, "raman_active": true, "kinetic_energy": "O 65%, Na 26%"}, {"frequency_cm-1": 320, "symmetry": "Au", "relative_intensity": 2, "raman_active": false, "kinetic_energy": "O 76%, P 20%"}, {"frequency_cm-1": 338, "symmetry": "Ag", "relative_intensity": null, "raman_active": true, "kinetic_energy": "O 76%, P 16%"}, {"frequency_cm-1": 340, "symmetry": "Au", "relative_intensity": 2, "raman_active": false, "kinetic_energy": "O 75%, P 20%"}, {"frequency_cm-1": 383, "symmetry": "Ag", "relative_intensity": null, "raman_active": true, "kinetic_energy": "O 63%, P 32%"}, {"frequency_cm-1": 398, "symmetry": "Au", "relative_intensity": 33, "raman_active": false, "kinetic_energy": "O 56%, P 33%"}, {"frequency_cm-1": 466, "symmetry": "Au", "relative_intensity": 8, "raman_active": false, "kinetic_energy": "O 67%, P 32%", "motion": "bends PO₂ groups"}, {"frequency_cm-1": 468, "symmetry": "Ag", "relative_intensity": null, "raman_active": true, "kinetic_energy": "O 67%, P 20%", "motion": "bends PO₃ groups"}, {"frequency_cm-1": 479, "symmetry": "Au", "relative_intensity": 5, "raman_active": false, "kinetic_energy": "O 76%, P 21%", "motion": "bends PO₃ groups"}, {"frequency_cm-1": 481, "symmetry": "Ag", "relative_intensity": null, "raman_active": true, "kinetic_energy": "O 74%, P 20%", "motion": "bends PO₃ groups"}, {"frequency_cm-1": 500, "symmetry": "Au", "relative_intensity": 4, "raman_active": false, "kinetic_energy": "O 71%, P 27%", "motion": "bends PO₃ groups"}, {"frequency_cm-1": 523, "symmetry": "Ag", "relative_intensity": null, "raman_active": true, "kinetic_energy": "O 56%, P 33%"}, {"frequency_cm-1": 557, "symmetry": "Ag", "relative_intensity": null, "raman_active": true, "kinetic_energy": "H 53%, O 32%, P 15%", "motion": "turns H₂O groups"}, {"frequency_cm-1": 566, "symmetry": "Au", "relative_intensity": 22, "raman_active": false, "kinetic_energy": "H 88%", "motion": "turns H₂O groups"}, {"frequency_cm-1": 582, "symmetry": "Ag", "relative_intensity": null, "raman_active": true, "kinetic_energy": "P 45%, O 35%, H 20%"}, {"frequency_cm-1": 596, "symmetry": "Au", "relative_intensity": 11, "raman_active": false, "kinetic_energy": "P 52%, O 30%, H 18%", "motion": "bends PO₃ groups"}, {"frequency_cm-1": 646, "symmetry": "Ag", "relative_intensity": null, "raman_active": true, "kinetic_energy": "H 84%", "motion": "turns H₂O groups"}, {"frequency_cm-1": 646, "symmetry": "Au", "relative_intensity": 11, "raman_active": false, "kinetic_energy": "H 76%", "motion": "turns H₂O groups"}, {"frequency_cm-1": 658, "symmetry": "Ag", "relative_intensity": null, "raman_active": true, "kinetic_energy": "P 59%, O 21%, H 20%", "motion": "stretches P–P"}, {"frequency_cm-1": 683, "symmetry": "Au", "relative_intensity": 10, "raman_active": false, "kinetic_energy": "H 94%", "motion": "turns H₂O groups"}, {"frequency_cm-1": 742, "symmetry": "Ag", "relative_intensity": null, "raman_active": true, "kinetic_energy": "H 93%", "motion": "turns H₂O groups"}, {"frequency_cm-1": 754, "symmetry": "Ag", "relative_intensity": null, "raman_active": true, "kinetic_energy": "H 83%", "motion": "turns H₂O groups"}, {"frequency_cm-1": 784, "symmetry": "Au", "relative_intensity": 1, "raman_active": false, "kinetic_energy": "H 95%", "motion": "turns H₂O groups"}, {"frequency_cm-1": 817, "symmetry": "Au", "relative_intensity": 5, "raman_active": false, "kinetic_energy": "H 93%", "motion": "turns H₂O groups"}, {"frequency_cm-1": 824, "symmetry": "Ag", "relative_intensity": null, "raman_active": true, "kinetic_energy": "H 94%", "motion": "turns H₂O groups"}, {"frequency_cm-1": 859, "symmetry": "Au", "relative_intensity": 1, "raman_active": false, "kinetic_energy": "H 98%", "motion": "turns H₂O groups"}, {"frequency_cm-1": 864, "symmetry": "Ag", "relative_intensity": null, "raman_active": true, "kinetic_energy": "H 96%", "motion": "turns H₂O groups"}, {"frequency_cm-1": 942, "symmetry": "Au", "relative_intensity": 21, "raman_active": false, "kinetic_energy": "O 87%", "motion": "stretches P–O symmetrically"}, {"frequency_cm-1": 963, "symmetry": "Ag", "relative_intensity": null, "raman_active": true, "kinetic_energy": "O 83%", "motion": "stretches P–O symmetrically"}, {"frequency_cm-1": 999, "symmetry": "Au", "relative_intensity": 10, "raman_active": false, "kinetic_energy": "O 75%, P 24%", "motion": "stretches P–O symmetrically"}, {"frequency_cm-1": 1069, "symmetry": "Ag", "relative_intensity": null, "raman_active": true, "kinetic_energy": "O 71%, P 29%", "motion": "stretches P–O symmetrically"}, {"frequency_cm-1": 1079, "symmetry": "Au", "relative_intensity": 33, "raman_active": false, "kinetic_energy": "O 57%, P 42%", "motion": "stretches P–O antisymmetrically"}, {"frequency_cm-1": 1082, "symmetry": "Ag", "relative_intensity": null, "raman_active": true, "kinetic_energy": "O 57%, P 42%", "motion": "stretches P–O antisymmetrically"}, {"frequency_cm-1": 1102, "symmetry": "Au", "relative_intensity": 21, "raman_active": false, "kinetic_energy": "O 56%, P 43%", "motion": "stretches P–O antisymmetrically"}, {"frequency_cm-1": 1110, "symmetry": "Ag", "relative_intensity": null, "raman_active": true, "kinetic_energy": "O 56%, P 43%", "motion": "stretches P–O antisymmetrically"}, {"frequency_cm-1": 1138, "symmetry": "Ag", "relative_intensity": null, "raman_active": true, "kinetic_energy": "O 58%, P 42%", "motion": "stretches P–O antisymmetrically"}, {"frequency_cm-1": 1138, "symmetry": "Au", "relative_intensity": 33, "raman_active": false, "kinetic_energy": "O 57%, P 43%", "motion": "stretches P–O antisymmetrically"}, {"frequency_cm-1": 1581, "symmetry": "Au", "relative_intensity": 4, "raman_active": false, "kinetic_energy": "H 94%", "motion": "bends H₂O groups"}, {"frequency_cm-1": 1589, "symmetry": "Ag", "relative_intensity": null, "raman_active": true, "kinetic_energy": "H 94%", "motion": "bends H₂O groups"}, {"frequency_cm-1": 1648, "symmetry": "Au", "relative_intensity": 6, "raman_active": false, "kinetic_energy": "H 94%", "motion": "bends H₂O groups"}, {"frequency_cm-1": 1650, "symmetry": "Ag", "relative_intensity": null, "raman_active": true, "kinetic_energy": "H 94%", "motion": "bends H₂O groups"}, {"frequency_cm-1": 3346, "symmetry": "Au", "relative_intensity": 58, "raman_active": false, "kinetic_energy": "H 94%", "motion": "stretches O–H"}, {"frequency_cm-1": 3348, "symmetry": "Ag", "relative_intensity": null, "raman_active": true, "kinetic_energy": "H 94%", "motion": "stretches O–H"}, {"frequency_cm-1": 3450, "symmetry": "Au", "relative_intensity": 36, "raman_active": false, "kinetic_energy": "H 94%", "motion": "stretches O–H"}, {"frequency_cm-1": 3450, "symmetry": "Ag", "relative_intensity": null, "raman_active": true, "kinetic_energy": "H 94%", "motion": "stretches O–H"}, {"frequency_cm-1": 3483, "symmetry": "Au", "relative_intensity": 58, "raman_active": false, "kinetic_energy": "H 95%", "motion": "stretches O–H"}, {"frequency_cm-1": 3500, "symmetry": "Ag", "relative_intensity": null, "raman_active": true, "kinetic_energy": "H 95%", "motion": "stretches O–H"}, {"frequency_cm-1": 3572, "symmetry": "Ag", "relative_intensity": null, "raman_active": true, "kinetic_energy": "H 93%", "motion": "stretches O–H antisymmetrically"}, {"frequency_cm-1": 3584, "symmetry": "Au", "relative_intensity": 100, "raman_active": false, "kinetic_energy": "H 93%", "motion": "stretches O–H antisymmetrically"}]}, "ground_state": {"method": "r²SCAN", "program": "dft", "energy_above_hull_meV_per_atom": 72, "magnetic_order": "none"}, "notes_on_the_results": {"notes": ["The Born charges, as means over directions and each element's atoms, are 1.10 for Na, 0.59 for H, 2.09 for P and −1.41 for O. A line's dipole needn't follow from the mean Born charges, since their principal values run from 0.22 to 1.26 for H, from 1.20 to 2.65 for P and from −2.55 to −0.68 for O."]}, "run_times": {"this_property": ["r²SCAN DFPT Γ-point phonons, permittivity and Born charges with their ground state (32 atoms, 32 k-points, further k-points of its own for the field's response): 72 s on 16 vCPUs (Intel Xeon)."]}}